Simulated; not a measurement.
{"formula": "BaBrCl", "space_group": "Pnma", "property": "effective masses", "method": {"name": "r²SCAN+rVV10 without spin–orbit coupling or phonons, as the bare bands' conductivity masses, averaged over each edge's carriers at 300 K", "program": "The DFT code and BoltzTraP2 26.3.1", "known_error": "In our tests against HSE06 with spin–orbit coupling, r²SCAN's mean masses were 8% off for the electrons of 12 semiconductors and 13% off for the holes of nine, which were mostly too light."}, "notes": ["A carrier's mass is the harmonic mean over directions.", "The distance to the next band is the least at one k-point, among the states within 0.1 eV of the edge.", "Spin–orbit coupling splits a degenerate valence top, and can make the holes' density-of-states mass lighter.", "Coordinates of k are in the reciprocal axes of the conventional cell.", "The remaining notes are on the crystal's structure and ground state.", "The gap of a halide in r²SCAN+rVV10 is typically 25 to 35% too narrow, by our tests."], "caution": "The crystal's structure or ground state is in some doubt; see the notes after the results.", "values": {"electron_mass_mₑ": 0.82, "electron_masses_by_direction_mₑ": {"along c": 0.61, "along a": 0.75, "along b": 1.5}, "electron_density_of_states_mass_mₑ": 0.87, "effective_density_of_conduction_states_at_300_K_per_cm3": 2e+19, "conduction_bottom_at": "Γ", "distance_to_the_next_conduction_band_eV": 0.31, "hole_mass_mₑ": 2.6, "hole_masses_by_direction_mₑ": {"along b": 1.8, "along a": 2.5, "along c": 5.2}, "hole_density_of_states_mass_mₑ": 10, "effective_density_of_valence_states_at_300_K_per_cm3": 8.2e+20, "valence_top_at": "near k = (0.48, 0.3, 0)", "distance_to_the_next_valence_band_eV": 0.0}, "structure": {"cell": {"a": 7.928, "b": 4.918, "c": 9.944}, "sites": [["Ba", "4c", 0.23, 0.25, 0.1059], ["Br", "4c", 0.1432, 0.25, 0.4202], ["Cl", "4c", 0.5156, 0.25, 0.661]], "relaxed_in": "r²SCAN+rVV10", "starting_structure": "a calculated one from the Materials Project"}, "ground_state": {"method": "r²SCAN+rVV10", "program": "dft", "energy_above_hull_meV_per_atom": 82, "magnetic_order": "none"}, "notes_on_the_results": {"notes": ["Two bands meet at the valence top.", "The remaining notes are on the crystal's structure and ground state.", "The crystal lies 82 meV per atom above another structure of this formula, one from the Materials Project in space group Pnma too but with its atoms arranged differently."]}, "run_times": {"this_property": ["r²SCAN+rVV10 single point with band energies, 6 runs (12 atoms, 45 k-points): from 10 s (bands at 36 k-points) to 25 s (bands at 320 k-points) on 16 vCPUs (AMD EPYC), summing to 97 s.", "r²SCAN+rVV10 single point with band energies (12 atoms, 45 k-points, bands at 1 k-point): 9 s on 4 vCPUs (AMD EPYC).", "BoltzTraP2, band interpolation and Boltzmann transport (12 atoms, 10 bands, 623 irreducible k-points): 16 s on 4 vCPUs (AMD EPYC).", "Together these used 28 vCPU-minutes."]}}